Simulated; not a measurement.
{"formula": "Mg6AgSn", "space_group": "P-6m2", "property": "Bader charges", "method": {"name": "r²SCAN, with Bader's analysis of an all-electron density by linearised augmented plane waves (LAPW), on the structure that was relaxed by PAW", "program": "The DFT code, after a first analysis in the DFT code", "known_error": "LAPW is used since a first analysis by PAW showed a very flat density between the atoms. There a small change of the density can create, remove or multiply the electrons outside the atoms, and the DFT code warns that even a small error or strain can change an atom's charge by over 1 e. We give no figure for LAPW's own error, and these values are for one functional, one volume and one k-mesh, and for its default basis. A larger basis can still change or remove a faint maximum."}, "notes": ["A Bader charge is not an oxidation state: in a salt it's usually smaller, and in an alloy it also counts how the atoms share the space.", "Our own script averages the atoms' charges, and gives any maximum of the density on a bond between two like atoms of a non-metal or metalloid to those atoms.", "Electrons between the atoms, as in an electride, count as an atom's unless the density has a maximum there.", "The values leave out spin–orbit coupling."], "structure": {"cell": {"a": 6.21, "c": 5.038}, "sites": [["Mg", "3j", 0.5012, 0.4988, 0], ["Mg", "3k", 0.8377, 0.1623, 0.5], ["Ag", "1a", 0, 0, 0], ["Sn", "1d", "1/3", "2/3", 0.5]], "relaxed_in": "r²SCAN", "starting_structure": "a calculated one from the Alexandria database"}, "values": {"mean_charges_e": {"Mg": 1.25, "Ag": -3.93, "Sn": -3.47}, "mean_basin_volumes_Å3": {"Mg": 9.5, "Ag": 55.2, "Sn": 55.0}, "electrons_outside_the_atoms_per_formula_unit": 0.1}, "ground_state": {"method": "r²SCAN", "program": "dft", "energy_above_hull_meV_per_atom": 70, "magnetic_order": "none"}, "notes_on_the_results": {"notes": ["The density has maxima away from the nuclei, whose 0.10 electrons per formula unit belong to no atom.", "The cell's one such maximum is faint: on the way to a nearby nucleus the density falls by only 0.013%. The charges of a formula unit's atoms add up to the electrons outside the atoms, and so depend on it too.", "A run by PAW on the same build, with a cutoff of 700 eV, has 0.09 electrons per formula unit outside the atoms, and the same charges within 0.02 e."]}, "run_times": {"this_property": ["r²SCAN single point with Bader charges (8 atoms, 640 k-points): 31 s on 4 vCPUs (Intel Xeon).", "r²SCAN all-electron LAPW single point with Bader charges (8 atoms, 640 k-points): 68 s on 4 vCPUs (Intel Xeon).", "r²SCAN single point with Bader charges (8 atoms, 640 k-points, 700 eV cutoff): 18 s on 4 vCPUs (Intel Xeon).", "Together these used 7.8 vCPU-minutes."]}}